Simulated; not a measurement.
{"formula": "IrBrF2", "space_group": "C2/m", "property": "Mössbauer parameters", "of": {"nucleus": "193Ir"}, "method": {"name": "r²SCAN+rVV10", "program": "dft", "known_error": "These runs use's own PAW data, which differ from the ground state's."}, "notes": ["Spin–orbit coupling is left out, which can move the gradients at and beside Ir. In our tests it moved some heavy elements' by next to nothing, and Bi's in Bi₂Se₃ by over half.", "The line was fitted to shifts from −2.26 to +0.26 mm/s, so one outside that range may be further off.", "The remaining notes are on the crystal's structure and ground state.", "In our tests on compounds of Rh, Ir, Pd, Pt or Au with oxygen or a halogen, the gap in r²SCAN+rVV10 was typically 30 to 50% narrower than HSE06's, which may itself be too wide."], "values": {"sites": {"Ir": {"isomer_shift_mm_per_s": -2.31, "quadrupole_splitting_mm_per_s": 0.41, "Vzz_1e21_V_per_m2": 2.53, "asymmetry": 0.58, "Vzz_axis": "at 25° to its shortest bond (to F)"}}}, "structure": {"cell": {"a": 5.404, "b": 10.463, "c": 4.961, "beta": 99.02}, "sites": [["Ir", "4g", 0, 0.1712, 0], ["Br", "4i", 0.2249, 0, 0.2615], ["F", "8j", 0.2112, 0.315, 0.2147]], "relaxed_in": "r²SCAN+rVV10", "starting_structure": "a calculated one, made by putting other elements into a structure from the Materials Project or the Crystallography Open Database and relaxing it with the learned potential PET-OMat"}, "ground_state": {"method": "r²SCAN+rVV10", "program": "dft", "energy_above_hull_meV_per_atom": 57, "magnetic_order": "none"}, "notes_on_the_results": {"notes": ["The parameters are for atoms at rest. Velocities are for the γ ray of 73 keV. The splitting has the sign of eQVzz, for the ground level's tabulated quadrupole moment Q of +751 mb (Stone, IAEA, INDC(NDS)-0833, 2021).", "By Löwdin's projections in the DFT code, Ir's d orbitals hold 7.40 electrons, and dxy + dx²−y² − (dxz + dyz)/2 − dz² is +0.19, with z along the axis of Vzz. These counts move charge from anions to cations, so they compare only between sites with like neighbours, and to about 0.03 electron. A positive imbalance makes Vzz more positive, but uneven p orbitals, which aren't counted, often outweigh it.", "The isomer shift is against Ir metal, from the density at the nucleus by a straight line that is fitted to the measured shifts of 7 sites. So few sites make the known error itself unsure, and five of them are complex ions, which we calculated in salts of our own choice."]}, "run_times": {"this_property": ["r²SCAN+rVV10 single point with electric field gradients (8 atoms, 288 k-points): 14 s on 4 vCPUs (Intel Xeon).", "r²SCAN+rVV10 single point (8 atoms, 288 k-points): 26 s on 4 vCPUs (Intel Xeon).", "Together these used 2.7 vCPU-minutes."]}}